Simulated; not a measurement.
{"fragment": "cyclo[C(CH3)(SiI)CHCHCHCH]", "formula": "SiC6H7I", "face": "ZrSi₂(021)", "about": "Part of a network of reactions for the thermal atomic layer deposition of ZrSi2 on itself. The slab was cut from the crystal at rev-vdW-DF2's lattice (a = 3.698, b = 14.789, c = 3.674 Å), and is 8.9 Å thick, with its lowest 56% of atoms held and Si outermost. In rev-vdW-DF2 it had the lowest surface energy, by only 2.8%, of 36 endings of 9 low-index faces that aren't polar, each in its smallest cell, at chemical potentials midway between those of the film's equilibria with its two neighbouring solids. In rev-vdW-DF2's tests of this slab with Cl, CO and an adatom, a finer k-mesh than the energies' moved an energy of adsorption by up to 0.02 eV (1.3%), a wider cell (where the site was the same) by 0.03 eV (2.3%), and more held layers by 0.10 eV (7.1%), where the percentages are of those energies' mean size. By rev-vdW-DF2's static energies this ending would take up more Si even at the film's Si-poor limit, so a lone fragment here binds to a face that would probably be partly covered.", "method": "Plane-wave PAW DFT. rev-vdW-DF2 made the structures and vibrations, from starts that learned potentials proposed, and r²SCAN+rVV10, optB88-vdW and RPBE are single points on those structures. optB88-vdW is close kin to rev-vdW-DF2, so their agreement shows little, and RPBE has no dispersion, so it binds large fragments too weakly. A star marks what is adsorbed. Each fragment is alone in its cell on a clean face, where a film that grows is crowded and rough. Energies are electronic, with no zero-point energy unless they say so. The slab is Zr18Si36, with its lowest 30 atoms held, in a cell of 0.92 nm² by 27.5 Å, with a dipole correction. Its k-mesh is 2×2 shifted for structures and 3×3 for energies, which are extrapolated from a Gaussian smearing of 0.2 eV. Each energy had a search for lower electronic states. rev-vdW-DF2's also tested for a magnet, and the other methods have spin only where it found one. Free molecules and solids were relaxed in rev-vdW-DF2 too, in cells and meshes of their own, and each method has one cutoff for them and the slab. Atoms count as bonded within 1.22 times the sum of their covalent radii plus 0.1 Å, and hollows of different stacking aren't told apart. Wavenumbers are with the slab held still, so by the reduced mass the stretch of a bond to one of its atoms is too low, by up to about half where that atom is much the lighter.", "search": "The learned potential PET-MAD relaxed 112 starts, which were made by docking it at random sites. It then tried 96 changes to the lowest. Another learned potential relaxed 144 more starts. DFT relaxed 5 of the proposed structures.", "known_errors": ["Against 9 binding energies of H, O and small molecules on Ru, Rh and Ir, derived from measurements, the mean absolute error was 0.33 eV (29% of the mean size) in rev-vdW-DF2, 0.49 (43%) in r²SCAN+rVV10, 0.33 (29%) in optB88-vdW and 0.29 (25%) in RPBE. In rev-vdW-DF2, all of them were too strong. RPBE's error is mostly that of NH₃ and two alkanes, which it binds too weakly or not at all. In rev-vdW-DF2, 7 differences between them of over 0.2 eV (0.61 on average) were 25% off, and 100% had the right sign. So rev-vdW-DF2 missed our pass mark (0.2 eV and 25%, with differences under 50% off and 85% right in sign). Trends between faces are barely tested. No measured case had a halogen, a precursor or a large ligand, or was on Mo or a compound.", "A random 75 early fragments were searched again, about three times as hard and from another seed. In rev-vdW-DF2 that found a state over 0.1 eV lower (3% of a mean formation energy) in 6 of them, by at most 0.8 eV. The larger ones among them had had about 50 to 65 starts on PET-MAD, where later ones have 112."], "first_starts_that_became_something_else_on_PET-MAD": {"[CH3][C]12[CH][CH][CH][CH]1[Si]2[I]*": 20, "cyclo[C(CH3)CH(SiI)CHCHCH]*": 6, "cyclo[C(CH3)(Si)CHCHCHCH]* + I*": 6, "cyclo[C(CH3)CH(Si)CHCHCH]* + I*": 5, "others": 6}, "formation_energy_eV": {"reaction": "6 CH4(g) + SiH4(g) + HI(g) → cyclo[C(CH3)(SiI)CHCHCHCH]* + 11 H2(g)", "rev-vdW-DF2": 4.37, "r²SCAN+rVV10": 5.1, "optB88-vdW": 4.44, "RPBE": 6.87, "range": "2.50 eV, 48% of their mean size (0.73 eV without RPBE)", "signs": "agree"}, "in_rev-vdW-DF2": {"bonded": "Si to 2 Si and 1 Zr; C to 1 Si (×2)", "bonds_to_the_slab_Å": {"Si6–Si(s)": [2.41, 2.53], "Si6–Zr(s)": [2.75], "C8–Si(s)": [2.01], "C14–Si(s)": [1.97]}, "own_bonds_Å": {"C1–C5": 1.54, "C5–Si6": 1.96, "Si6–I7": 2.55, "C5–C8": 1.57, "C8–C10": 1.49, "C10–C12": 1.36, "C5–C14": 1.57, "C12–C14": 1.5}, "bader_charge_e": -1.28, "bader_charges_e": {"C1": 0.02, "C5": -0.55, "Si6": 0.83, "I7": -0.45, "C8": -0.52, "C10": -0.1, "C12": -0.11, "C14": -0.56}, "work_function_eV": {"clean": 4.95, "with_it": 4.27}, "d_band_centre_of_the_bonded_atoms_when_clean_eV": 1.29, "largest_move_of_a_slab_atom_Å": 0.21, "poses_and_their_eV_above_it_on_the_structures_mesh": [["Si to 1 Si and 1 Zr; C to 1 Si; C to 1 Si and 1 Zr; H to 1 Zr", -0.03], ["Si to 2 Si and 1 Zr; C to 1 Si (×2)", 0.0], ["Si to 2 Si and 1 Zr; C to 1 Si (×2)", 0.09], ["Si to 1 Si and 1 Zr; C to 1 Si (×2)", 0.16]], "structure_Å": "C1 0.00 0.00 3.57; H2 -0.62 -0.76 4.06; H3 1.00 -0.01 4.03; H4 -0.45 0.99 3.75; C5 0.09 -0.29 2.06; Si6 1.16 1.04 1.09; I7 2.28 2.67 2.71; C8 0.64 -1.74 1.85; H9 1.39 -2.00 2.62; C10 -0.59 -2.57 1.88; H11 -0.60 -3.64 2.09; C12 -1.71 -1.82 1.67; H13 -2.73 -2.19 1.68; C14 -1.37 -0.37 1.48; H15 -2.05 0.33 1.98; Zr(s) 1.04 0.06 -1.48; Si(s) 0.30 2.68 -0.45; Si(s) 3.40 0.51 0.05; Si(s) 1.49 -2.32 0.12; Si(s) -1.53 -0.33 -0.49"}, "run_times": ["a search for a fragment's poses with the learned potential PET-MAD (69 atoms): 708 s on 16 vCPUs (Intel Xeon).", "relaxations with a learned potential, and not DFT (69 atoms): 35 s on one shared H100.", "rev-vdW-DF2 relaxation of a slab, 6 runs (54 to 69 atoms): 18 to 193 s each on 16 vCPUs (AMD EPYC, Intel Xeon).", "rev-vdW-DF2 single point on a slab, with a search for lower electronic states, 4 runs (54 to 69 atoms): 10 to 330 s each on 16 vCPUs (AMD EPYC, Intel Xeon).", "r²SCAN+rVV10 single point on a slab, with a search for lower electronic states, 2 runs (54 to 69 atoms): 147 to 227 s each on 16 vCPUs (Intel Xeon).", "optB88-vdW single point on a slab, with a search for lower electronic states, 2 runs (54 to 69 atoms): 40 to 75 s each on 16 vCPUs (AMD EPYC, Intel Xeon).", "RPBE single point on a slab, with a search for lower electronic states, 2 runs (54 to 69 atoms): 29 to 42 s each on 16 vCPUs (Intel Xeon).", "rev-vdW-DF2 force constants of an adsorbate by finite differences in the DFT code, 3 runs (69 atoms): 454 to 633 s each on 16 vCPUs (Intel Xeon)."]}